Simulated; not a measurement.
{"formula": "C17H19Co", "space_group": "P2_1", "property": "orbital make-up of the electronic states", "method": {"name": "r²SCAN+rVV10, with Löwdin's projections of the states", "program": "our DFT code", "known_error": "In our tests on 61 crystals, our DFT code and VASP agreed within 0.05 eV on a centre and 1 point on a share nine times in ten, but another choice of orbitals often changes a share by 10 to 60% of itself, and typically moves a centre by 0.1 eV, or by 0.3 for an early metal's d and 0.7 for a metal's p."}, "notes": ["Our DFT code projects the states on free atoms' orbitals, made orthogonal by Löwdin's method, and our own script averages over energy, so counts and shares are approximate.", "A shell's centre is the mean energy of the middle 80% of its filled states, over all its element's atoms, and its marks are the means around their 10% and 90% points. Its count includes its share of the bonds, so a formally empty shell has one too.", "Energies are from the valence-band top, and states are counted down to −12 eV, or −17 for C 2p. A shell may have gaps between its marks, so its centre is a mean and needn't be a level. Weight in a distant band can pull a mark far out, and the centre too.", "The shares of the highest filled and the lowest empty state are means over any states that are degenerate with them. Those within 0.3 eV can differ, since a flatter band nearby can outweigh that state.", "The rest of the states lies in shells that aren't named, such as most elements' outer s, or in no orbital, as between the atoms. Most metals' empty p shells aren't projected on, so their neighbours' counts and shares take in part of that weight.", "The remaining notes are on the crystal's structure and ground state.", "In a crystal of molecules, the gap in r²SCAN+rVV10 was typically 35 to 45% narrower than by G₀W₀ in our tests."], "structure": {"cell": {"a": 6.934, "b": 7.703, "c": 12.315, "beta": 101.95}, "sites": [["Co", "2a", 0.0649, 0.0016, 0.2875], ["C", "2a", 0.0364, 0.486, 0.9713], ["C", "2a", 0.0494, 0.0825, 0.1245], ["C", "2a", 0.0504, 0.2655, 0.2757], ["C", "2a", 0.0622, 0.2753, 0.704], ["C", "2a", 0.0738, 0.6917, 0.8214], ["C", "2a", 0.0817, 0.3904, 0.6123], ["C", "2a", 0.1311, 0.8828, 0.4292], ["C", "2a", 0.1505, 0.7686, 0.3366], ["C", "2a", 0.203, 0.1923, 0.7964], ["C", "2a", 0.235, 0.5007, 0.013], ["C", "2a", 0.2467, 0.0905, 0.1889], ["C", "2a", 0.2469, 0.206, 0.2792], ["C", "2a", 0.2484, 0.4604, 0.5676], ["C", "2a", 0.2649, 0.949, 0.5304], ["C", "2a", 0.2789, 0.7027, 0.8676], ["C", "2a", 0.3138, 0.6736, 0.3022], ["C", "2a", 0.3557, 0.6101, 0.9618], ["H", "2a", 0.0055, 0.3545, 0.3335], ["H", "2a", 0.0546, 0.9014, 0.9899], ["H", "2a", 0.1271, 0.1447, 0.8599], ["H", "2a", 0.2015, 0.5719, 0.5138], ["H", "2a", 0.2026, 0.0648, 0.5613], ["H", "2a", 0.2779, 0.0819, 0.7669], ["H", "2a", 0.2891, 0.8522, 0.5973], ["H", "2a", 0.2857, 0.6602, 0.212], ["H", "2a", 0.3065, 0.3622, 0.5182], ["H", "2a", 0.3015, 0.4263, 0.0859], ["H", "2a", 0.3166, 0.284, 0.8358], ["H", "2a", 0.3307, 0.5427, 0.3373], ["H", "2a", 0.3701, 0.5014, 0.6342], ["H", "2a", 0.3723, 0.0208, 0.1717], ["H", "2a", 0.3733, 0.7843, 0.8288], ["H", "2a", 0.3745, 0.2384, 0.3427], ["H", "2a", 0.4087, 0.9835, 0.5137], ["H", "2a", 0.4537, 0.7414, 0.329], ["H", "2a", 0.5121, 0.6184, 0.9976]], "relaxed_in": "r²SCAN+rVV10", "starting_structure": "a measured one from the Crystallography Open Database"}, "values": {"filled_shells": {"Co 3d": {"electrons_per_atom": 7.7, "centre_eV": -0.97, "lower_mark_eV": -4.1, "upper_mark_eV": 0.0}, "C 2p": {"electrons_per_atom": 3.1, "centre_eV": -5.88, "lower_mark_eV": -11.2, "upper_mark_eV": -2.0}, "H 1s": {"electrons_per_atom": 0.7, "centre_eV": -6.22, "lower_mark_eV": -9.8, "upper_mark_eV": -3.7}}, "shares_within_0.3_eV_of_the_valence_band_top_percent": {"Co 3d": 71, "C 2p": 27, "H 1s": 1, "the rest": 1}, "shares_within_0.3_eV_of_the_conduction_band_bottom_percent": {"C 2p": 75, "Co 3d": 17, "H 1s": 3, "the rest": 5}, "shares_of_the_highest_filled_state_percent": {"Co 3d": 65, "C 2p": 32, "H 1s": 1, "the rest": 1}, "shares_of_the_lowest_empty_state_percent": {"C 2p": 73, "Co 3d": 19, "H 1s": 4, "the rest": 5}}, "ground_state": {"method": "r²SCAN+rVV10", "program": "our DFT code", "energy_above_hull_meV_per_atom": 171, "magnetic_order": "none"}, "notes_on_the_results": {"notes": ["The remaining notes are on the crystal's structure and ground state.", "Its volume ends 6% smaller than in the measured structure from which it began. The calculation leaves out thermal and zero-point expansion."]}, "run_times": {"this_property": ["Our DFT code, r²SCAN+rVV10 single point with density of states (74 atoms, 48 k-points, 320-point k-mesh for the density of states): 3.6 min on 16 vCPUs (AMD EPYC)."]}}